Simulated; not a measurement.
{"formula": "CoAs3", "space_group": "Im-3", "property": "the optical frequencies, with the atoms that move in each", "method": {"name": "lattice dynamics at Γ, starting from the crystal as relaxed in rev-vdW-DF2", "program": "VASP 6.6.1", "run_in": "rev-vdW-DF2", "as_run": ["VASP calculated the vibrations at Γ from displacements in rev-vdW-DF2, for the relaxed crystal."], "in_general": "The harmonic frequencies at the zone centre of the primitive cell are calculated in the ground state's own method and magnetic order, for a metal or an insulator. They leave out the longitudinal shift, anharmonicity and the rest of the zone, so they can't show that a crystal is stable. Against 15 or more crystals' measurements, r²SCAN's and HSE06's highest frequency was typically 2 or 3% off, more if soft. Our DFT code gives the force constants, or VASP the forces on displaced atoms, from which our own scripts take them. The scripts impose the crystal's symmetry and the acoustic sum rule, and find the modes."}, "notes": ["VASP calculated the vibrations at Γ from displacements in rev-vdW-DF2, for the relaxed crystal."], "structure": {"cell": {"a": 8.232}, "sites": [["Co", "8c", 0.25, 0.25, 0.25], ["As", "24g", 0, 0.1516, 0.3408]], "relaxed_in": "rev-vdW-DF2", "starting_structure": "a measured one from the Crystallography Open Database"}, "values": {"lowest_optical_vibration_at_Γ_in_cm⁻¹": 116, "highest_vibration_at_Γ_without_the_longitudinal_shift_in_cm⁻¹": 311}, "notes_on_the_results": {"notes": ["Optical vibrations at Γ in cm⁻¹, each with the element that has the largest share of its kinetic energy: 116 (×3, 97% As), 121 (×3, 100% As), 156 (64% As), 160 (×3, 85% As), 164 (×3, 100% As), 178 (×2, 62% As), 186 (×2, 100% As), 199 (×3, 91% As), 207 (100% As), 211 (×3, 100% As), 234 (×3, 64% As), 248 (×3, 100% As), 249 (100% As), 257 (×2, 100% As), 280 (×3, 78% Co), 289 (64% Co), 295 (×3, 63% Co), 303 (×2, 62% Co), 311 (×3, 75% Co).", "Each element's frequency in cm⁻¹, if one of its atoms moved in every primitive cell, all in step, with the other atoms held, as a root mean square over sites and directions: Co 266 and As 200. The root mean square of all the frequencies at Γ, with the three acoustic ones as zero, is 218 cm⁻¹."]}, "run_times": {"this_calculation": ["VASP, rev-vdW-DF2 forces in one displaced cell for Γ phonons, 6 runs (16 atoms, 7×7×7 k-mesh): 15 to 39 min each on 16 vCPUs, summing to 2.8 h."]}}